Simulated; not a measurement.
{"material": "amorphous SiO₂/largely crystalline HfO₂ with an oxide layer of 50% La and 50% Y", "family": "dipole layers between amorphous silica and largely crystalline hafnia", "design": {"dopant": "Y", "codopant": "La", "share": 50}, "added_cations_1e14_per_cm2": {"La": 3.63, "Y": 3.63}, "method": "Learned potentials made this structure. NEP89 quenched the two films, and PET-MAD relaxed them, and then, with every mass set to 25 u, melted the middle of the stack at 5000 K, held it at 3200 K for 4.5 ps, cooled it to 1400 K in 9 ps and then to 100 K, and relaxed it. r²SCAN at 500 eV (PAW, Γ point, dipole correction) then relaxed it for up to 12 steps, towards 0.12 eV/Å. Atoms tagged 0 stayed where the potentials put them, and those tagged 2 moved as one body. The undoped stacks' and crystalline oxides' values were calculated beforehand in the DFT code, with the same PAW files. A threshold shift is the vacuum step of a blank, which is the same stack with a layer of HfO₂, less this stack's.", "check_against_measurements": "This method missed its check: for six elements, differences between mean shifts were 0.32 V off, where 0.25 was allowed and predicting no change gives 0.44. That supports a large change's direction, and not its size. The other quantities are unchecked. Measured with Y alone, in other stacks: −0.14 V for 0.1 nm of its oxide, and −0.22 V for 0.7 nm (Zheng et al., IEEE Transactions on Electron Devices, 2022).", "limits": "There is no silicon channel, gate metal or fixed charge, and the layer was put at the interface by hand. The potentials have no explicit long-range electrostatics. PET-MAD's energies favour large dipoles more than r²SCAN's do, so it probably exaggerates differences between layers. The slab's free faces can set its gap. The melt's height is fixed by an assumed volume for each oxide, which the added thickness mostly repeats.", "note": "This is one small glass. Its step scatters from glass to glass by 0.6 to 1.2 V, depending on the layer, so only the mean of many is a prediction. A state's shares are as the DFT code divides it among the atoms, and another division would give other shares.", "zero_of_the_shifts": "The blank only adds HfO₂ to HfO₂, which should shift nothing, yet its vacuum step lies 0.26 ± 0.05 V from that of the stack with no layer, for an unknown cause. So the zero of these shifts is unsure by about that much, and those from the blank were mostly more negative than the measured ones.", "threshold_shift_of_all_cells_V": {"mean": -0.47, "standard_error": 0.073, "cells": 127, "mean_from_the_stack_with_no_layer": -0.209}, "r2SCAN": {"vacuum_step_hafnia_less_silica_eV": -1.2, "slab_gap_eV": 4.32, "highest_filled_state_shares": {"O": 0.96, "Si": 0.0, "Hf": 0.04, "Y": 0.0, "La": 0.0}, "lowest_empty_state_shares": {"O": 0.4, "Si": 0.0, "Hf": 0.58, "Y": 0.0, "La": 0.01}, "threshold_shift_V": 0.054, "largest_force_left_eV_per_angstrom": 0.12, "dopants": {"La": {"effective_coordination_number": 4.4, "oxygen_bond_angstrom": 2.387, "share_of_its_oxygens_on_Si": 0.61, "share_of_its_oxygens_on_Hf": 0.39}, "Y": {"effective_coordination_number": 5.51, "oxygen_bond_angstrom": 2.309, "share_of_its_oxygens_on_Si": 0.55, "share_of_its_oxygens_on_Hf": 0.55}}, "Si_O_Si_bridges": 39, "oxygens_on_one_Si": 18, "O_O_bonds": 0}, "structure_from_the_learned_potentials": {"cell_angstrom": [10.5, 10.5, 29.0], "elements": "O O O O O O O O O Si O O Si Si O Si Si Si O O O O O O O Si O O O O O Si O O O O O O O O O O Si Si Si O Si O O O Si O O O Si Si O O Si Si Si O Si O Si Si O O Si O Si Si O Hf O O Hf Hf Hf O O Hf Hf O O O O Hf O O O O Hf Hf Hf Hf Hf O O O O Hf Hf O O O Hf O Hf O O O Hf Hf O O Hf O O Hf O Hf O O O Hf Hf O O O O O O Hf O O O O O O O O O O Y La O O O O Y Y O La O O O La O O Y O La O", "tags": "01101110110101000101001000100111001000011100110111111101000100000100111121112212122111121122111111222112222212221121222222121221111122122212111111111111111111111111", "positions_angstrom": [[2.528, 2.356, 7.567], [2.53, 8.176, 10.785], [8.397, 6.698, 11.767], [9.384, 2.866, 5.294], [3.758, 5.482, 13.011], [0.4, 5.933, 11.485], [8.654, 5.988, 17.864], [5.701, 1.542, 7.952], [4.608, 1.87, 10.165], [2.358, 8.672, 9.231], [9.777, 0.232, 5.564], [9.894, 7.745, 9.815], [1.121, 2.605, 8.341], [7.046, 3.093, 12.938], [4.651, 5.591, 5.024], [5.046, 5.304, 8.179], [5.757, 1.38, 6.339], [9.991, 9.34, 9.521], [10.267, 6.33, 7.38], [7.905, 1.753, 12.76], [6.161, 8.542, 7.682], [0.676, 4.146, 8.184], [3.06, 2.665, 12.001], [8.3, 8.687, 6.012], [2.06, 7.514, 8.165], [2.782, 2.344, 5.948], [2.038, 0.296, 11.634], [6.246, 7.569, 5.239], [6.214, 5.723, 7.147], [9.207, 9.97, 10.802], [1.102, 9.69, 9.331], [9.625, 6.406, 10.675], [2.756, 3.814, 5.26], [6.211, 10.37, 5.865], [7.199, 2.013, 9.997], [10.495, 1.789, 7.5], [9.468, 9.701, 8.018], [2.093, 6.323, 5.855], [4.251, 1.66, 5.726], [3.836, 9.171, 8.778], [1.304, 2.207, 9.912], [5.932, 8.804, 10.35], [6.706, 8.83, 6.185], [8.045, 3.649, 5.881], [2.193, 9.227, 12.044], [0.929, 8.767, 12.878], [3.29, 5.213, 5.843], [6.48, 6.15, 13.503], [0.617, 2.535, 12.496], [4.888, 6.672, 9.166], [4.597, 2.172, 11.746], [5.565, 4.051, 9.05], [6.319, 3.004, 14.386], [1.816, 7.836, 15.49], [1.117, 7.121, 6.894], [5.16, 7.979, 17.919], [1.428, 1.684, 5.3], [7.371, 4.934, 5.052], [9.78, 4.975, 8.146], [1.646, 1.863, 11.484], [6.162, 5.963, 5.541], [6.855, 2.518, 5.904], [9.676, 9.382, 6.448], [8.59, 4.231, 7.32], [10.389, 1.69, 5.868], [5.243, 8.35, 8.975], [3.717, 4.89, 7.373], [0.492, 8.458, 6.202], [3.325, 7.367, 15.787], [9.154, 5.288, 9.596], [5.856, 2.443, 9.27], [8.067, 5.972, 13.245], [3.504, 9.239, 23.976], [1.83, 1.158, 19.731], [6.219, 3.965, 16.608], [5.348, 1.34, 18.004], [1.756, 2.839, 23.545], [1.756, 8.088, 23.543], [1.932, 3.844, 16.225], [7.007, 6.798, 23.912], [2.991, 2.816, 19.336], [3.505, 5.424, 22.445], [5.256, 8.087, 23.544], [5.538, 3.97, 19.414], [8.278, 3.252, 18.781], [4.472, 0.417, 15.292], [7.15, 5.815, 20.202], [0.009, 0.174, 22.445], [0.212, 7.515, 18.742], [0.421, 2.736, 19.764], [0.003, 3.989, 23.969], [5.254, 9.554, 22.156], [5.129, 6.161, 19.933], [4.968, 2.073, 19.829], [5.445, 2.051, 16.043], [10.241, 9.44, 18.515], [7.094, 4.669, 18.194], [6.237, 8.988, 17.309], [0.006, 6.8, 23.912], [3.507, 1.549, 23.918], [1.756, 4.303, 22.154], [7.092, 0.097, 18.058], [5.144, 9.712, 13.928], [8.758, 9.558, 22.152], [1.758, 1.576, 21.964], [8.759, 6.829, 21.958], [8.756, 2.837, 23.538], [0.006, 9.241, 23.97], [9.049, 1.848, 19.847], [7.003, 3.987, 23.965], [5.252, 1.575, 21.958], [7.007, 1.548, 23.909], [9.01, 6.844, 19.679], [1.581, 4.453, 19.697], [5.256, 6.826, 21.96], [7.246, 1.047, 16.24], [5.254, 2.838, 23.539], [8.755, 4.306, 22.15], [8.761, 1.578, 21.956], [0.005, 5.423, 22.443], [1.758, 6.825, 21.96], [7.006, 0.171, 22.443], [1.484, 0.056, 18.097], [3.506, 3.99, 23.971], [8.415, 8.74, 19.214], [7.005, 5.423, 22.443], [3.506, 0.172, 22.449], [10.442, 5.426, 20.359], [6.965, 9.35, 13.157], [8.19, 4.318, 13.08], [3.32, 5.428, 20.317], [3.62, 0.501, 20.334], [1.758, 9.552, 22.152], [8.757, 8.09, 23.54], [6.979, 0.928, 20.016], [3.505, 6.798, 23.915], [0.006, 1.548, 23.915], [5.253, 4.304, 22.149], [4.908, 8.09, 19.513], [7.006, 9.239, 23.969], [9.038, 0.668, 18.196], [0.877, 2.172, 15.973], [0.01, 0.218, 20.32], [1.322, 4.904, 17.814], [5.046, 5.015, 14.872], [1.425, 10.254, 15.674], [9.029, 6.788, 14.269], [3.724, 8.123, 17.18], [5.142, 0.848, 12.508], [3.329, 5.753, 15.962], [7.133, 0.224, 11.205], [0.0, 6.729, 16.52], [0.75, 4.902, 15.087], [9.161, 1.995, 14.951], [3.639, 9.061, 12.783], [5.644, 6.379, 17.896], [9.914, 0.071, 14.424], [1.55, 4.718, 12.886], [10.178, 8.956, 16.587], [4.571, 7.793, 14.774], [9.293, 8.899, 13.224], [5.721, 3.379, 11.993], [4.91, 6.972, 11.928], [3.746, 3.188, 15.575]]}, "structure_after_r2SCAN": {"cell_angstrom": [10.5, 10.5, 29.0], "elements": "O O O O O O O O O Si O O Si Si O Si Si Si O O O O O O O Si O O O O O Si O O O O O O O O O O Si Si Si O Si O O O Si O O O Si Si O O Si Si Si O Si O Si Si O O Si O Si Si O Hf O O Hf Hf Hf O O Hf Hf O O O O Hf O O O O Hf Hf Hf Hf Hf O O O O Hf Hf O O O Hf O Hf O O O Hf Hf O O Hf O O Hf O Hf O O O Hf Hf O O O O O O Hf O O O O O O O O O O Y La O O O O Y Y O La O O O La O O Y O La O", "tags": "01101110110101000101001000100111001000011100110111111101000100000100111121112212122111121122111111222112222212221121222222121221111122122212111111111111111111111111", "positions_angstrom": [[2.528, 2.356, 7.567], [2.631, 8.266, 10.758], [8.568, 6.804, 11.735], [9.384, 2.866, 5.294], [3.856, 5.553, 13.009], [0.547, 5.916, 11.341], [8.868, 6.229, 17.8], [5.701, 1.542, 7.952], [4.578, 1.919, 10.137], [2.392, 8.705, 9.193], [9.777, 0.232, 5.564], [10.024, 7.776, 9.762], [1.121, 2.605, 8.341], [7.112, 3.19, 12.834], [4.651, 5.591, 5.024], [5.046, 5.304, 8.179], [5.757, 1.38, 6.339], [10.058, 9.37, 9.498], [10.267, 6.33, 7.38], [7.959, 1.842, 12.669], [6.161, 8.542, 7.682], [0.676, 4.146, 8.184], [3.083, 2.686, 12.01], [8.3, 8.687, 6.012], [2.06, 7.514, 8.165], [2.782, 2.344, 5.948], [1.995, 0.336, 11.668], [6.246, 7.569, 5.239], [6.214, 5.723, 7.147], [9.281, 9.997, 10.777], [1.157, 9.75, 9.276], [9.743, 6.445, 10.623], [2.756, 3.814, 5.26], [6.211, 10.37, 5.865], [7.191, 2.017, 9.969], [10.495, 1.789, 7.5], [9.468, 9.701, 8.018], [2.093, 6.323, 5.855], [4.251, 1.66, 5.726], [3.859, 9.19, 8.702], [1.306, 2.233, 9.922], [5.93, 8.829, 10.336], [6.706, 8.83, 6.185], [8.045, 3.649, 5.881], [2.235, 9.267, 12.037], [0.969, 8.688, 12.789], [3.29, 5.213, 5.843], [6.596, 6.241, 13.399], [0.638, 2.598, 12.526], [4.885, 6.683, 9.156], [4.63, 2.224, 11.714], [5.574, 4.059, 9.038], [6.401, 3.162, 14.284], [2.019, 8.005, 15.454], [1.117, 7.121, 6.894], [5.413, 8.219, 17.802], [1.428, 1.684, 5.3], [7.371, 4.934, 5.052], [9.78, 4.975, 8.146], [1.651, 1.907, 11.495], [6.162, 5.963, 5.541], [6.855, 2.518, 5.904], [9.676, 9.382, 6.448], [8.59, 4.231, 7.32], [10.389, 1.69, 5.868], [5.242, 8.354, 8.964], [3.717, 4.89, 7.373], [0.492, 8.458, 6.202], [3.517, 7.522, 15.755], [9.164, 5.332, 9.588], [5.847, 2.453, 9.256], [8.184, 6.055, 13.175], [3.735, 9.567, 23.892], [2.051, 1.431, 19.63], [6.463, 4.152, 16.517], [5.591, 1.552, 17.932], [1.986, 3.166, 23.462], [1.986, 8.415, 23.459], [2.139, 4.016, 16.229], [7.238, 7.126, 23.828], [3.2, 3.076, 19.152], [3.735, 5.751, 22.361], [5.486, 8.414, 23.46], [5.75, 4.233, 19.321], [8.485, 3.505, 18.706], [4.656, 0.564, 15.26], [7.367, 6.078, 20.135], [0.24, 0.501, 22.361], [0.433, 7.767, 18.706], [0.639, 3.001, 19.699], [0.234, 4.316, 23.885], [5.485, 9.881, 22.072], [5.357, 6.44, 19.85], [5.21, 2.333, 19.727], [5.666, 2.213, 15.967], [10.462, 9.683, 18.446], [7.297, 4.908, 18.096], [6.485, 9.213, 17.16], [0.237, 7.127, 23.828], [3.737, 1.876, 23.834], [1.987, 4.63, 22.07], [7.329, 0.319, 17.962], [5.254, 9.832, 13.9], [8.988, 9.885, 22.068], [1.988, 1.904, 21.88], [8.989, 7.156, 21.874], [8.986, 3.164, 23.454], [0.237, 9.568, 23.886], [9.266, 2.101, 19.752], [7.233, 4.315, 23.881], [5.483, 1.902, 21.874], [7.237, 1.875, 23.825], [9.215, 7.1, 19.606], [1.801, 4.714, 19.637], [5.486, 7.153, 21.876], [7.471, 1.251, 16.139], [5.484, 3.165, 23.455], [8.985, 4.633, 22.067], [8.992, 1.905, 21.872], [0.236, 5.75, 22.36], [1.989, 7.152, 21.876], [7.236, 0.499, 22.359], [1.705, 0.294, 18.016], [3.736, 4.318, 23.887], [8.627, 8.991, 19.132], [7.235, 5.75, 22.359], [3.736, 0.5, 22.365], [10.674, 5.708, 20.286], [7.071, 9.457, 13.131], [8.287, 4.401, 12.964], [3.55, 5.702, 20.227], [3.842, 0.814, 20.257], [1.989, 9.879, 22.068], [8.987, 8.417, 23.456], [7.204, 1.189, 19.946], [3.736, 7.125, 23.831], [0.236, 1.876, 23.831], [5.484, 4.632, 22.065], [5.186, 8.366, 19.395], [7.237, 9.566, 23.885], [9.259, 0.912, 18.123], [1.112, 2.338, 15.873], [0.242, 0.486, 20.238], [1.478, 5.147, 17.762], [5.209, 5.169, 14.854], [1.652, 10.442, 15.62], [9.124, 6.841, 14.237], [3.958, 8.345, 17.096], [5.198, 0.905, 12.463], [3.512, 5.917, 15.987], [7.224, 0.242, 11.172], [0.221, 6.91, 16.517], [0.949, 5.032, 15.058], [9.458, 2.188, 14.664], [3.651, 9.178, 12.834], [5.872, 6.614, 17.797], [10.155, 0.201, 14.313], [1.67, 4.809, 12.852], [10.377, 9.149, 16.533], [4.752, 7.879, 14.702], [9.393, 8.967, 13.27], [5.76, 3.434, 11.912], [4.955, 7.092, 11.931], [3.941, 3.358, 15.583]]}, "run_times": ["melt and quench of 2 cells with the learned potential PET-MAD, 64 runs (164 atoms): 2,555 to 6,030 s each on 4 vCPUs (AMD EPYC, Intel Xeon).", "r²SCAN relaxation, 128 runs (164 atoms): 91 to 1,056 s each on 16 vCPUs (AMD EPYC, Intel Xeon).", "HSE06 single point, 4 runs (164 atoms): 394 to 1,043 s each on 16 vCPUs (AMD EPYC, Intel Xeon)."]}